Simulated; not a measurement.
{"formula": "AcPdSb", "space_group": "P6_3/mmc", "property": "plasma frequency and Fermi velocity", "method": {"name": "r²SCAN+rVV10", "program": "The DFT code and BoltzTraP2 26.3.1", "known_error": "In our tests on 28 metals, its plasma frequencies missed the measured ones by 13% in the median and were mostly too high, most of all in the magnets Fe and FeSn, at 1.7 and 2.6 times the measured."}, "notes": ["BoltzTraP2 interpolated the bands from 264 irreducible k-points. The sums over the Fermi surface are at 300 K, without spin–orbit coupling. The plasma frequency is Drude's, unscreened. All electrons are taken to have one mean free path λ, which isn't calculated. Correlations that make electrons heavier are left out."], "caution": "Some of these results are doubtful; see the notes after them.", "structure": {"cell": {"a": 4.673, "c": 8.599}, "sites": [["Ac", "2a", 0, 0, 0], ["Pd", "2c", "1/3", "2/3", 0.25], ["Sb", "2d", "1/3", "2/3", 0.75]], "relaxed_in": "r²SCAN+rVV10", "starting_structure": "a calculated one from the Alexandria database"}, "values": {"plasma_frequency_eV": 1.33, "rms_fermi_velocity_1e5_m_per_s": 3.9, "resistivity_times_mean_free_path_1e-16_ohm_m2": 127, "lowest_plasma_frequency_eV": 0.7, "highest_plasma_frequency_eV": 1.55, "resistivity_times_mean_free_path_along_best_axis_1e-16_ohm_m2": 97.4, "resistivity_times_mean_free_path_along_worst_axis_1e-16_ohm_m2": 325}, "ground_state": {"method": "r²SCAN+rVV10", "program": "dft", "energy_above_hull_meV_per_atom": 0, "magnetic_order": "none"}, "notes_on_the_results": {"notes": ["The plasma frequency is 1.55 eV in the ab plane and 0.70 along c, with a root mean square of 1.33. On their own k-mesh, these sums have 0.12 states per eV and atom at the Fermi level.", "The resistivity times λ is 97.4 × 10⁻¹⁶ Ω m² in the ab plane and 325 along c, with a harmonic mean of 127.", "In this method it has few carriers, whose number rests on a slight overlap of the bands, so these figures are only rough."]}, "run_times": {"this_property": ["r²SCAN+rVV10 single point with band energies, 2 runs (6 atoms, 405 k-points): 38 s (bands at 56 k-points) and 42 s (bands at 120 k-points) on 4 vCPUs (Intel Xeon).", "r²SCAN+rVV10 single point with band energies, 3 runs (6 atoms, 405 k-points): from 14 s (bands at 264 k-points) to 26 s (bands at 320 k-points) on 16 vCPUs (Intel Xeon), summing to 62 s.", "BoltzTraP2, band interpolation and Boltzmann transport, 3 runs (6 atoms, 6 bands): from 3 s (56 irreducible k-points) to 5 s (120 irreducible k-points) on 4 vCPUs (AMD EPYC), summing to 12 s.", "Together these used 23 vCPU-minutes."]}}